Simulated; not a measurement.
{"formula": "PtAu6Zn10", "space_group": "P-31m", "property": "orbital make-up of the electronic states", "method": {"name": "r²SCAN, with Löwdin's projections of the states", "program": "our DFT code", "known_error": "In our tests on 61 crystals, our DFT code and VASP agreed within 0.05 eV on a centre and 1 point on a share nine times in ten, but another choice of orbitals often changes a share by 10 to 60% of itself, and typically moves a centre by 0.1 eV, or by 0.3 for an early metal's d and 0.7 for a metal's p."}, "notes": ["Our DFT code projects the states on free atoms' orbitals, made orthogonal by Löwdin's method, and our own script averages over energy, so counts and shares are approximate.", "A shell's centre is the mean energy of the middle 80% of its filled states, over all its element's atoms, and its marks are the means around their 10% and 90% points. Its count includes its share of the bonds, so a formally empty shell has one too.", "In our tests against measurement (in arXiv:1505.05245 and arXiv:2007.11150), r²SCAN put the d states of Zn and Cd 1.6 to 3.2 eV too high.", "Energies are from the Fermi level, and states are counted down to −12 eV, or −17 for Zn 3d. A shell may have gaps between its marks, so its centre is a mean and needn't be a level. Weight in a distant band can pull a mark far out, and the centre too.", "Densities of states are of both spins, and are converged to about 5%, except beside narrow peaks and in dips. Those at the Fermi level are averaged over about 0.1 eV, so beside a steep edge they take in its tail.", "These states are calculated without spin–orbit coupling, which would split Au 5d and Pt 5d."], "caution": "Some of these results are doubtful; see the notes after them.", "values": {"filled_shells": {"Pt 5d": {"electrons_per_atom": 9.4, "centre_eV": -2.98, "lower_mark_eV": -5.6, "upper_mark_eV": -1.6}, "Au 5d": {"electrons_per_atom": 9.8, "centre_eV": -5.15, "lower_mark_eV": -7.2, "upper_mark_eV": -3.8}, "Zn 3d": {"electrons_per_atom": 10.0, "centre_eV": -7.64, "lower_mark_eV": -8.2, "upper_mark_eV": -6.7}}, "states_at_the_fermi_level_per_eV_per_atom": 0.24, "mean_states_per_eV_per_atom_in_ranges_from_the_fermi_level": {"−1.5 to 0 eV": 0.3, "−0.3 to 0 eV": 0.28, "0 to 0.3 eV": 0.21, "0 to 1.5 eV": 0.2}, "shares_at_the_fermi_level_percent": {"Au 5d": 7, "Pt 5d": 5, "Zn 3d": 1, "the rest": 87}, "states_at_the_fermi_level_per_eV_per_atom_of_its_element": {"Pt 5d": 0.2, "Au 5d": 0.046, "Zn 3d": 0.005}}, "structure": {"cell": {"a": 7.633, "c": 5.306}, "sites": [["Pt", "1a", 0, 0, 0], ["Au", "6k", 0.3834, 0, 0.2297], ["Zn", "2c", "1/3", "2/3", 0], ["Zn", "2d", "1/3", "2/3", 0.5], ["Zn", "6k", 0.2669, 0, 0.7058]], "relaxed_in": "r²SCAN", "starting_structure": "a calculated one from the Alexandria database"}, "ground_state": {"method": "r²SCAN", "program": "our DFT code", "energy_above_hull_meV_per_atom": 39, "magnetic_order": "none"}, "notes_on_the_results": {"notes": ["Within 1.5 eV of the Fermi level the density of states, per eV and atom and averaged over about 0.1 eV, is highest (0.34) at the lower end of that range. Within 1.5 eV of the Fermi level it is lowest (0.18) at +0.70 eV.", "The rest of the states lies in shells that aren't named, such as most elements' outer s, or in no orbital, as between the atoms. At the Fermi level it is so large that the named shells are a poor description. Most metals' empty p shells aren't projected on, so their neighbours' counts and shares take in part of that weight."]}, "run_times": {"this_property": ["Our DFT code, r²SCAN single point with density of states (17 atoms, 252 k-points, 1,300-point k-mesh for the density of states): 24 s on 16 vCPUs (AMD EPYC)."]}}